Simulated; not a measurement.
{"material": "amorphous Nb₇₂Ti₁₂Bi₉Zr₇ oxide", "family": "optical oxide films and glasses", "design": {"base": "Nb", "second": "Ti", "second_percent": 12, "third": "Bi", "third_percent": 9, "fourth": "Zr", "fourth_percent": 7}, "nominal_atomic_percent": {"Bi": 2.71, "Nb": 21.72, "O": 69.83, "Ti": 3.62, "Zr": 2.11}, "method": "One cell of this glass, which learned potentials quenched from the melt and DFT then relaxed. One cell's values scatter about the glass's. Springs kept the hot anions from pairing. So fast a quench leaves more disorder than a real glass has, and the composition may really crystallise or unmix. VASP then calculated the cells in r²SCAN+rVV10 at one k-point, without spin. A cell counts as relaxed if no force is over 0.15 eV/Å. A learned potential proposes how the ions follow a strain or a field, and directions in which it slides are pinned. That can leave one cell's modulus a fifth too high. The moduli are Voigt's averages, an upper bound. Neighbours are counted within 1.32 times the cation's usual distance to its three nearest anions, and their means are over the cations. The mean bond length averages each kind of bond's median. The formation energy is from the elements' crystals and molecules, whose runs had their own cutoff and k-meshes, with no correction. The electrons' responses are plain r²SCAN's. The spectrum is of independent electrons on a finer mesh, with the empty bands raised by HSE06's shift. Tauc's line is fitted where α is 30,000 to 200,000 per cm, and no gap is given where it ends well below the cells' lowest transitions. The index is at 633 nm, from ε∞ in a finite field, with that spectrum's dispersion.", "check_against_measurements": {"summary": "Against measurements on dense films and bulk glasses of oxides and oxynitrides, this method's mean error, and its root-mean-square error in a change, were: density 1% low and 5% (45 cases); Young's modulus 18% low and 21% (29 cases); index 1% high and 3% (34 cases); dielectric constant κ 3% low and 37% (76 cases); Tauc gap 13% low and 23% (31 cases, and 1 with no value). Over amorphous materials of all sorts, they were 1% high and 2% for 50 bond lengths, and 1% high and 13% for 53 coordination numbers. No formation energy or thermal conductivity was compared.", "properties": {"density": {"bar": "met", "least_change_taken_as_resolved": "12%"}, "Young's modulus": {"bar": "missed, with an error in a change of 21% (23% among films), against a bar of 11% and 64% for predicting no change", "least_change_taken_as_resolved": "26%"}, "refractive index": {"bar": "missed, with an error in a change of 4.1% among films, against a bar of 3.5% and 19% for predicting no change", "least_change_taken_as_resolved": "7%"}, "dielectric constant κ": {"bar": "missed, with an error in a change of 37% (45% among films), against a bar of 15% and 90% for predicting no change", "least_change_taken_as_resolved": "57%"}, "Tauc gap": {"bar": "missed, with an error in a change of 23%, against a bar of 9% and 39% for predicting no change", "least_change_taken_as_resolved": "26%"}, "mean bond length": {"bar": "missed, with an error in a change of 2.7% among films, against a bar of 2% and 22% for predicting no change", "least_change_taken_as_resolved": "4%"}, "mean coordination number": {"bar": "missed, with an error in a change of 13% (15% among films), against a bar of 10% and 69% for predicting no change", "least_change_taken_as_resolved": "17%"}}}, "atoms_in_the_cell": {"Bi": 3, "Nb": 21, "O": 69, "Ti": 4, "Zr": 2}, "density_g_per_cm3": 4.754, "youngs_modulus_gpa": 64.72, "mean_coordination": 5.367, "mean_bond_length_angstrom": 1.985, "formation_energy_ev_per_atom": -2.839, "static_dielectric_constant": 22.219, "refractive_index": 2.189, "tauc_gap_ev": 4.207, "bulk_modulus_gpa": 46.335, "shear_modulus_gpa": 25.536, "electronic_dielectric_constant": 4.545, "hse06_gap_between_levels_at_gamma_ev": 4.203, "failures": [], "structure_from_the_learned_potential": {"cubic_cell_side_angstrom": 11.299, "positions_angstrom": {"Bi": [[2.851, 0.189, 4.244], [2.213, 1.437, 0.316], [7.411, 5.351, 6.26]], "Nb": [[10.42, 6.747, 3.948], [1.621, 8.278, 7.751], [10.384, 4.074, 0.18], [2.36, 0.579, 7.799], [5.279, 7.143, 2.937], [7.644, 11.144, 10.58], [6.936, 8.796, 7.463], [5.748, 3.659, 9.253], [9.306, 10.091, 5.402], [7.868, 2.152, 2.117], [2.476, 5.958, 5.06], [4.589, 5.132, 0.411], [4.978, 3.725, 3.754], [2.198, 3.951, 8.766], [1.452, 6.78, 11.02], [10.809, 11.034, 9.652], [9.604, 8.333, 0.753], [11.19, 1.832, 6.363], [2.095, 8.759, 2.83], [10.96, 11.151, 2.424], [0.542, 3.577, 3.102]], "O": [[2.242, 10.027, 7.406], [0.957, 7.008, 3.962], [8.922, 5.803, 7.918], [8.96, 3.526, 1.265], [9.36, 10.102, 10.711], [1.229, 5.078, 6.08], [6.169, 8.756, 3.069], [1.297, 0.823, 2.802], [4.009, 4.935, 5.091], [7.027, 7.828, 8.994], [2.787, 0.602, 9.564], [6.76, 0.625, 6.213], [0.256, 0.778, 8.186], [9.081, 9.753, 2.048], [9.68, 1.018, 1.859], [0.545, 2.896, 1.329], [10.568, 3.331, 7.451], [6.912, 7.487, 6.194], [6.866, 0.526, 2.618], [6.231, 3.227, 5.152], [8.644, 9.642, 7.152], [6.87, 10.084, 0.594], [3.99, 0.806, 6.904], [3.11, 5.584, 10.724], [7.442, 1.418, 0.178], [3.229, 10.036, 2.291], [2.179, 7.745, 9.41], [1.863, 2.601, 7.525], [9.809, 5.699, 5.387], [11.253, 2.69, 4.701], [1.802, 9.562, 4.469], [4.193, 4.708, 2.175], [7.856, 10.232, 4.434], [5.79, 1.976, 8.55], [9.531, 5.446, 10.608], [0.929, 5.36, 8.825], [2.681, 7.297, 6.47], [6.224, 5.297, 10.658], [3.496, 7.35, 3.646], [1.977, 4.56, 3.525], [6.622, 10.808, 9.061], [4.789, 3.347, 10.91], [0.194, 9.559, 8.959], [9.058, 0.842, 9.194], [6.175, 5.806, 3.762], [9.896, 8.386, 4.825], [5.379, 9.77, 7.154], [0.587, 5.318, 0.45], [3.884, 2.328, 3.672], [10.429, 2.944, 10.036], [8.464, 2.3, 3.928], [1.416, 0.777, 5.845], [8.227, 7.546, 11.254], [0.394, 9.382, 1.979], [11.116, 7.825, 11.038], [7.809, 3.556, 9.551], [9.636, 0.817, 6.166], [10.622, 10.913, 4.192], [0.463, 0.257, 11.217], [6.374, 3.228, 2.428], [9.646, 7.161, 2.28], [6.386, 5.168, 8.142], [1.926, 3.066, 10.314], [4.011, 4.196, 8.462], [2.206, 7.513, 1.17], [10.626, 4.905, 2.988], [5.205, 6.889, 1.108], [0.032, 7.489, 7.223], [8.168, 3.017, 6.988]], "Ti": [[7.274, 10.117, 2.447], [9.08, 2.642, 8.708], [7.634, 2.092, 5.56], [5.662, 0.317, 7.554]], "Zr": [[10.821, 5.517, 7.264], [7.82, 6.06, 9.692]]}}, "structure_relaxed_by_dft": {"cubic_cell_side_angstrom": 11.231, "positions_angstrom": {"Bi": [[2.825, 0.198, 4.251], [2.26, 1.608, 0.175], [7.338, 5.292, 6.169]], "Nb": [[10.39, 6.629, 3.9], [1.627, 8.283, 7.714], [10.313, 4.081, 0.247], [2.356, 0.626, 7.714], [5.257, 6.994, 2.952], [7.566, 11.039, 10.485], [6.863, 8.738, 7.394], [5.625, 3.637, 9.177], [9.286, 9.994, 5.346], [7.802, 2.115, 2.054], [2.513, 5.903, 5.138], [4.541, 5.06, 0.475], [5.009, 3.667, 3.801], [2.041, 4.04, 8.435], [1.454, 6.777, 10.925], [10.76, 10.997, 9.638], [9.548, 8.271, 0.729], [11.118, 1.865, 6.366], [2.101, 8.698, 2.834], [10.939, 11.145, 2.346], [0.616, 3.419, 3.105]], "O": [[2.23, 10.007, 7.304], [0.991, 6.857, 4.003], [8.805, 5.847, 7.865], [8.849, 3.564, 1.307], [9.299, 10.049, 10.646], [1.404, 5.001, 6.374], [6.129, 8.616, 3.072], [1.255, 1.022, 2.859], [4.075, 4.944, 5.147], [6.894, 7.771, 8.935], [2.88, 0.631, 9.454], [6.761, 0.594, 6.185], [0.279, 0.839, 8.214], [9.02, 9.68, 2.01], [9.609, 1.026, 1.765], [0.638, 2.934, 1.232], [10.644, 3.404, 7.582], [6.82, 7.436, 6.124], [6.813, 0.471, 2.579], [6.271, 3.156, 5.149], [8.597, 9.536, 7.086], [6.804, 9.974, 0.567], [3.943, 0.814, 6.719], [3.112, 5.601, 10.726], [7.342, 1.394, 0.148], [3.231, 10.006, 2.343], [2.234, 7.798, 9.369], [1.861, 2.545, 7.258], [9.796, 5.598, 5.361], [11.089, 2.758, 4.746], [1.721, 9.466, 4.466], [4.16, 4.764, 2.285], [7.814, 10.132, 4.414], [5.683, 1.96, 8.464], [9.466, 5.381, 10.486], [0.876, 5.517, 8.888], [2.714, 7.292, 6.463], [6.148, 5.174, 10.599], [3.49, 7.284, 3.68], [1.973, 4.423, 3.704], [6.565, 10.7, 8.951], [4.616, 3.285, 10.841], [0.204, 9.542, 8.881], [8.99, 0.814, 9.125], [6.231, 5.686, 3.773], [9.874, 8.291, 4.714], [5.294, 9.708, 7.048], [0.554, 5.358, 0.452], [3.873, 2.289, 3.74], [10.305, 2.831, 10.126], [8.414, 2.236, 3.867], [1.267, 0.699, 5.794], [8.157, 7.485, 11.169], [0.4, 9.365, 1.968], [11.065, 7.855, 10.926], [7.704, 3.511, 9.467], [9.559, 0.804, 6.138], [10.51, 10.881, 4.089], [0.535, 0.264, 11.19], [6.282, 3.173, 2.39], [9.651, 7.05, 2.209], [6.277, 5.108, 8.062], [1.79, 3.088, 9.963], [3.87, 4.22, 8.396], [2.186, 7.494, 1.191], [10.649, 4.771, 2.922], [5.253, 6.806, 1.11], [0.029, 7.515, 7.128], [8.266, 3.026, 6.916]], "Ti": [[7.213, 9.994, 2.423], [9.05, 2.635, 8.72], [7.733, 1.999, 5.554], [5.587, 0.3, 7.458]], "Zr": [[10.699, 5.578, 7.295], [7.714, 6.022, 9.642]]}}, "run_times": ["melt and quench on the learned potential PET-MAD-S 1.6 (with VASP's single points, to correct its pressure), 6 runs (96 to 100 atoms): 4,940 to 8,514 s each on 4 vCPUs (AMD EPYC, Intel Xeon).", "r²SCAN+rVV10 relaxation in VASP, 6 runs (96 to 100 atoms): 373 to 3,904 s each on 16 vCPUs (AMD EPYC, Intel Xeon).", "r²SCAN response to a field in VASP, 4 runs (96 to 100 atoms): 2,421 to 4,900 s each on 16 vCPUs (AMD EPYC, Intel Xeon).", "r²SCAN response to a field in VASP (again, by damped steps, as the Born charges had missed their sum rule), 3 runs (96 to 100 atoms): 5,346 to 8,415 s each on 16 vCPUs (AMD EPYC, Intel Xeon).", "r²SCAN+rVV10 force constants in VASP, 4 runs (96 to 100 atoms): 637 to 1,127 s each on 16 vCPUs (AMD EPYC, Intel Xeon).", "r²SCAN+rVV10 elastic constants in VASP, 6 runs (96 to 100 atoms): 1,340 to 1,850 s each on 16 vCPUs (AMD EPYC, Intel Xeon).", "HSE06 levels in VASP, 4 runs (96 to 100 atoms): 147 to 383 s each on 16 vCPUs (AMD EPYC, Intel Xeon).", "r²SCAN optical spectrum in VASP, 4 runs (96 to 100 atoms): 785 to 1,352 s each on 16 vCPUs (AMD EPYC, Intel Xeon)."]}